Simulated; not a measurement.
{"material": "amorphous SiO₂/largely crystalline HfO₂ with an oxide layer of 50% In and 50% Nb, at 10.9×10¹⁴ cations/cm²", "family": "thinner and thicker dipole layers between amorphous silica and largely crystalline hafnia", "design": {"dopant": "Nb", "codopant": "In", "share": 50, "cations": 12}, "added_cations_1e14_per_cm2": {"In": 5.44, "Nb": 5.44}, "method": "Learned potentials made this structure. NEP89 quenched the two films, and PET-MAD relaxed them, and then, with every mass set to 25 u, melted the middle of the stack at 5000 K, held it at 3200 K for 4.5 ps, cooled it to 1400 K in 9 ps and then to 100 K, and relaxed it. r²SCAN at 500 eV (PAW, Γ point, dipole correction) then relaxed it for up to 12 steps, towards 0.12 eV/Å. Atoms tagged 0 stayed where the potentials put them, and those tagged 2 moved as one body. The undoped stacks' and crystalline oxides' values were calculated beforehand in the DFT code, with the same PAW files. A threshold shift is the vacuum step of a blank, which is the same stack with a layer of HfO₂, less this stack's. The blank's layer has as many cations as this one. What HSE06 adds to the blank is taken from a blank with eight. No cell was tested for whether bonds still join the silica to the hafnia.", "check_against_measurements": "At this dose the method failed its check. With La, Al and Y, mean shifts from the blank were 0.37 V off, where predicting no shift gives 0.29, though the three came out in the measured order. From the stack with no layer, which wasn't the check's zero, they were 0.20 V off. The measured values were interpolated or scaled from other doses, and the other elements and quantities are unchecked at this one. No measured shift was compared for In. No measured shift was compared for Nb.", "limits": "There is no silicon channel, gate metal or fixed charge, and the layer was put at the interface by hand. The potentials have no explicit long-range electrostatics. PET-MAD's energies favour large dipoles more than r²SCAN's do, so it probably exaggerates differences between layers. The slab's free faces can set its gap. The melt's height is fixed by an assumed volume for each oxide, which the added thickness mostly repeats.", "note": "This is one small glass. Its step scatters from glass to glass by 0.6 to 1.2 V, depending on the layer, so only the mean of many is a prediction. A state's shares are as the DFT code divides it among the atoms, and another division would give other shares.", "zero_of_the_shifts": "The blank only adds HfO₂ to HfO₂, which should shift nothing, yet its vacuum step lies 0.41 ± 0.05 V from that of the stack with no layer, for an unknown cause. So the zero of these shifts is unsure by about that much, and those from the blank were mostly more negative than the measured ones. This layer's mean shift is negative from the blank and positive from the stack with no layer, so the calculation doesn't show which way it moves a threshold.", "threshold_shift_of_all_cells_V": {"mean": -0.185, "standard_error": 0.071, "cells": 127, "mean_from_the_stack_with_no_layer": 0.226}, "r2SCAN": {"vacuum_step_hafnia_less_silica_eV": -2.399, "slab_gap_eV": 3.158, "highest_filled_state_shares": {"O": 0.95, "Si": 0.02, "Hf": 0.0, "Nb": 0.02, "In": 0.01}, "lowest_empty_state_shares": {"O": 0.44, "Si": 0.01, "Hf": 0.05, "Nb": 0.22, "In": 0.27}, "threshold_shift_V": 1.163, "largest_force_left_eV_per_angstrom": 1.433, "dopants": {"In": {"effective_coordination_number": 4.58, "oxygen_bond_angstrom": 2.124, "share_of_its_oxygens_on_Si": 0.28, "share_of_its_oxygens_on_Hf": 0.48}, "Nb": {"effective_coordination_number": 4.56, "oxygen_bond_angstrom": 1.9, "share_of_its_oxygens_on_Si": 0.33, "share_of_its_oxygens_on_Hf": 0.33}}, "Si_O_Si_bridges": 41, "oxygens_on_one_Si": 14, "O_O_bonds": 0}, "structure_from_the_learned_potentials": {"cell_angstrom": [10.5, 10.5, 31.0], "elements": "O Si O O Si Si O O O O O Si O Si O Si O O Si O O O O Si Si O Si O Si O Si O O O Si Si O O Si O O O Si O Si O Si Si Si O O O Si Si O O O Si O O O O O O O Si O O O O O O O O O Hf Hf O O O O O O O O Hf O O O O O O O Hf O O O O O O Hf Hf O O O O Hf O Hf Hf O O O Hf Hf O O O O Hf O O O Hf O Hf O O O Hf Hf Hf O Hf O Hf O Hf Hf Hf Hf O O Hf O O Nb O Nb O O O O O O O O O In O O O O In In O O O O Nb Nb O In In In O O Nb O Nb", "tags": "100000110010011000101101101111001010101110010001001100001110001000001010212211122222122112221212211112211111122111121221112122222222221111221111111111111111111111111111111111111111", "positions_angstrom": [[8.937, 9.343, 9.716], [5.124, 1.172, 6.308], [5.323, 3.706, 8.646], [8.865, 1.651, 6.011], [7.66, 2.62, 6.53], [10.136, 1.412, 6.982], [8.085, 1.255, 12.347], [3.013, 0.217, 10.818], [8.237, 4.099, 6.278], [4.528, 6.225, 8.652], [7.568, 6.957, 14.209], [8.641, 9.618, 8.138], [7.549, 8.554, 5.287], [3.707, 3.297, 15.273], [3.762, 0.466, 13.298], [0.167, 6.698, 8.672], [8.772, 8.165, 7.436], [3.753, 8.69, 9.114], [2.639, 9.848, 9.489], [9.89, 0.076, 7.86], [0.747, 3.695, 10.274], [2.704, 2.585, 11.842], [0.75, 8.021, 7.876], [6.068, 6.578, 13.738], [10.288, 8.707, 10.411], [2.434, 0.303, 8.172], [6.353, 8.06, 11.445], [5.889, 6.638, 12.113], [2.135, 3.929, 11.081], [3.264, 4.365, 10.014], [5.025, 7.752, 8.697], [9.002, 6.321, 5.468], [6.319, 1.879, 10.377], [10.246, 2.674, 8.01], [7.505, 2.426, 11.395], [6.013, 2.256, 8.843], [10.254, 8.993, 12.0], [3.163, 4.462, 7.249], [10.141, 2.653, 9.718], [5.807, 5.09, 14.278], [5.5, 9.25, 12.181], [3.552, 1.296, 5.928], [1.809, 5.321, 6.947], [10.181, 6.2, 13.314], [9.44, 5.14, 6.496], [1.423, 5.681, 8.5], [2.34, 0.419, 6.562], [6.341, 3.582, 13.994], [8.935, 7.883, 5.828], [7.305, 10.165, 7.414], [1.239, 9.211, 9.957], [6.741, 3.455, 12.416], [4.047, 4.688, 8.641], [1.264, 8.144, 6.327], [5.156, 1.198, 7.946], [0.493, 4.634, 6.226], [6.154, 8.001, 9.833], [2.696, 1.011, 12.201], [8.698, 3.068, 10.448], [9.471, 5.82, 7.974], [0.996, 1.225, 6.157], [10.416, 8.448, 5.424], [0.315, 3.511, 14.525], [2.024, 6.709, 6.08], [6.22, 2.295, 5.818], [6.49, 9.203, 6.366], [7.465, 2.416, 8.134], [5.609, 8.139, 7.221], [10.247, 7.106, 10.152], [2.268, 9.375, 6.04], [0.045, 1.213, 10.293], [5.518, 10.246, 5.631], [4.434, 5.069, 25.663], [3.101, 1.596, 21.937], [6.919, 10.318, 23.896], [8.394, 3.318, 25.282], [9.246, 6.921, 21.513], [5.283, 8.484, 21.723], [2.488, 7.999, 18.34], [1.669, 3.315, 23.897], [4.436, 8.567, 25.66], [6.916, 3.319, 23.9], [9.641, 3.327, 23.695], [4.437, 1.568, 25.66], [7.875, 8.273, 11.885], [5.804, 5.069, 24.19], [4.394, 10.32, 23.703], [0.178, 10.431, 19.961], [8.363, 1.565, 21.127], [1.669, 6.815, 23.899], [1.994, 1.563, 25.71], [9.689, 1.57, 25.649], [5.09, 7.742, 14.302], [0.555, 5.065, 24.182], [9.781, 0.68, 16.006], [7.248, 8.569, 25.711], [1.994, 5.063, 25.712], [0.252, 1.62, 22.06], [2.435, 7.143, 20.96], [5.586, 1.595, 22.182], [9.865, 0.008, 17.943], [0.558, 8.564, 24.18], [4.39, 6.82, 23.704], [5.616, 5.065, 22.004], [8.193, 8.84, 21.553], [0.608, 1.75, 18.17], [7.042, 1.65, 19.408], [0.42, 3.48, 20.096], [6.792, 8.822, 19.917], [0.559, 1.564, 24.179], [7.249, 1.567, 25.71], [5.814, 0.146, 20.162], [5.874, 3.165, 20.11], [9.461, 10.414, 21.626], [4.354, 3.139, 21.522], [1.994, 8.566, 25.71], [3.089, 4.783, 21.618], [6.918, 6.818, 23.9], [1.671, 10.316, 23.894], [1.583, 5.292, 20.433], [8.274, 5.077, 21.696], [0.099, 6.737, 19.957], [9.687, 5.07, 25.656], [9.447, 3.389, 21.6], [9.689, 8.567, 25.651], [8.395, 6.816, 25.284], [4.389, 3.323, 23.705], [9.642, 6.819, 23.695], [7.247, 5.068, 25.713], [3.14, 3.314, 25.289], [8.395, 10.316, 25.28], [5.806, 1.567, 24.189], [9.645, 10.319, 23.695], [3.141, 10.314, 25.286], [0.228, 8.586, 21.921], [6.775, 5.071, 20.145], [2.701, 9.879, 20.667], [4.227, 6.627, 21.619], [3.141, 6.814, 25.289], [5.807, 8.568, 24.188], [4.378, 10.486, 21.624], [0.268, 5.096, 22.067], [7.656, 6.937, 20.052], [1.301, 8.592, 19.986], [4.906, 6.16, 19.799], [2.793, 2.017, 15.816], [4.458, 5.433, 17.927], [7.546, 3.089, 14.941], [3.94, 8.905, 17.45], [8.404, 3.66, 19.631], [3.895, 9.468, 15.694], [2.452, 5.344, 18.591], [8.534, 1.886, 17.871], [1.244, 0.823, 13.084], [2.906, 4.433, 14.554], [8.116, 10.107, 19.002], [6.429, 10.455, 14.81], [4.186, 3.812, 16.803], [0.883, 1.589, 15.052], [0.119, 8.669, 18.037], [5.584, 8.664, 18.328], [4.312, 6.819, 16.848], [3.293, 0.009, 18.125], [3.96, 1.901, 17.79], [1.721, 1.438, 20.357], [10.289, 4.774, 17.551], [1.239, 6.314, 15.493], [9.57, 8.886, 14.578], [3.297, 2.646, 19.626], [9.892, 3.25, 18.394], [9.087, 7.748, 13.36], [5.001, 2.727, 14.476], [7.429, 1.379, 15.959], [9.909, 0.533, 12.094], [0.977, 6.681, 17.431], [6.021, 1.508, 17.625], [1.847, 5.021, 12.235], [5.002, 9.655, 14.003], [6.269, 5.015, 18.138], [1.106, 5.108, 14.043]]}, "structure_after_r2SCAN": {"cell_angstrom": [10.5, 10.5, 31.0], "elements": "O Si O O Si Si O O O O O Si O Si O Si O O Si O O O O Si Si O Si O Si O Si O O O Si Si O O Si O O O Si O Si O Si Si Si O O O Si Si O O O Si O O O O O O O Si O O O O O O O O O Hf Hf O O O O O O O O Hf O O O O O O O Hf O O O O O O Hf Hf O O O O Hf O Hf Hf O O O Hf Hf O O O O Hf O O O Hf O Hf O O O Hf Hf Hf O Hf O Hf O Hf Hf Hf Hf O O Hf O O Nb O Nb O O O O O O O O O In O O O O In In O O O O Nb Nb O In In In O O Nb O Nb", "tags": "100000110010011000101101101111001010101110010001001100001110001000001010212211122222122112221212211112211111122111121221112122222222221111221111111111111111111111111111111111111111", "positions_angstrom": [[8.94, 9.358, 9.73], [5.124, 1.172, 6.308], [5.323, 3.706, 8.646], [8.865, 1.651, 6.011], [7.66, 2.62, 6.53], [10.136, 1.412, 6.982], [8.083, 1.466, 12.429], [2.982, 0.312, 10.725], [8.237, 4.099, 6.278], [4.528, 6.225, 8.652], [7.48, 6.969, 14.196], [8.641, 9.618, 8.138], [7.549, 8.554, 5.287], [3.68, 3.352, 14.962], [3.787, 0.616, 13.098], [0.167, 6.698, 8.672], [8.772, 8.165, 7.436], [3.753, 8.69, 9.114], [2.618, 9.838, 9.476], [9.89, 0.076, 7.86], [0.68, 3.744, 10.202], [2.537, 2.684, 11.833], [0.75, 8.021, 7.876], [6.001, 6.687, 13.616], [10.273, 8.715, 10.462], [2.434, 0.303, 8.172], [6.4, 8.129, 11.356], [5.936, 6.71, 11.989], [2.066, 3.983, 10.968], [3.274, 4.295, 9.978], [5.025, 7.752, 8.697], [9.002, 6.321, 5.468], [6.321, 1.862, 10.378], [10.246, 2.674, 8.01], [7.478, 2.531, 11.352], [6.013, 2.256, 8.843], [10.2, 8.994, 12.082], [3.163, 4.462, 7.249], [10.096, 2.667, 9.691], [5.603, 5.223, 14.107], [5.392, 9.296, 11.926], [3.552, 1.296, 5.928], [1.809, 5.321, 6.947], [10.002, 6.223, 13.03], [9.44, 5.14, 6.496], [1.423, 5.681, 8.5], [2.34, 0.419, 6.562], [6.274, 3.784, 13.815], [8.935, 7.883, 5.828], [7.305, 10.165, 7.414], [1.239, 9.194, 10.016], [6.724, 3.656, 12.257], [4.047, 4.688, 8.641], [1.264, 8.144, 6.327], [5.156, 1.198, 7.946], [0.493, 4.634, 6.226], [6.233, 8.011, 9.748], [2.618, 1.094, 12.094], [8.66, 3.122, 10.385], [9.471, 5.82, 7.974], [0.996, 1.225, 6.157], [10.416, 8.448, 5.424], [0.135, 3.632, 14.127], [2.024, 6.709, 6.08], [6.22, 2.295, 5.818], [6.49, 9.203, 6.366], [7.465, 2.416, 8.134], [5.609, 8.139, 7.221], [10.233, 7.122, 10.151], [2.268, 9.375, 6.04], [-0.008, 1.242, 10.298], [5.518, 10.246, 5.631], [4.21, 5.39, 25.182], [2.924, 1.924, 21.665], [6.695, 10.639, 23.415], [8.169, 3.64, 24.801], [9.016, 7.258, 21.04], [5.051, 8.803, 21.254], [2.112, 8.128, 17.788], [1.445, 3.636, 23.416], [4.212, 8.888, 25.179], [6.692, 3.641, 23.419], [9.417, 3.648, 23.214], [4.213, 1.889, 25.179], [7.823, 8.451, 12.015], [5.58, 5.39, 23.709], [4.17, 10.642, 23.222], [-0.023, 10.866, 19.444], [8.147, 1.917, 20.723], [1.445, 7.136, 23.418], [1.77, 1.884, 25.229], [9.465, 1.892, 25.168], [5.026, 7.88, 14.089], [0.331, 5.387, 23.701], [9.474, 0.81, 15.512], [7.024, 8.891, 25.23], [1.769, 5.384, 25.231], [0.03, 1.932, 21.608], [2.243, 7.486, 20.438], [5.411, 1.915, 21.7], [9.578, 0.35, 17.536], [0.334, 8.886, 23.698], [4.166, 7.142, 23.223], [5.398, 5.369, 21.55], [7.947, 9.137, 21.158], [0.315, 2.178, 17.28], [6.83, 1.982, 18.995], [0.237, 3.737, 19.538], [6.525, 9.123, 19.479], [0.335, 1.886, 23.698], [7.025, 1.889, 25.229], [5.577, 0.458, 19.7], [5.645, 3.51, 19.627], [9.196, 10.717, 21.098], [4.152, 3.459, 21.073], [1.77, 8.888, 25.229], [2.869, 5.098, 21.069], [6.694, 7.139, 23.419], [1.447, 10.637, 23.413], [1.366, 5.668, 19.87], [8.062, 5.405, 21.23], [-0.135, 7.066, 19.501], [9.463, 5.392, 25.175], [9.236, 3.745, 21.096], [9.465, 8.888, 25.17], [8.171, 7.138, 24.802], [4.165, 3.645, 23.224], [9.417, 7.141, 23.214], [7.023, 5.389, 25.232], [2.915, 3.636, 24.808], [8.171, 10.638, 24.799], [5.582, 1.889, 23.708], [9.42, 10.64, 23.214], [2.917, 10.636, 24.805], [-0.01, 8.934, 21.404], [6.579, 5.4, 19.642], [2.435, 10.212, 20.298], [4.008, 6.908, 21.133], [2.917, 7.136, 24.808], [5.583, 8.89, 23.707], [4.169, 10.807, 21.164], [0.081, 5.356, 21.574], [7.472, 7.272, 19.575], [1.095, 8.917, 19.472], [4.727, 6.481, 19.333], [2.774, 2.082, 15.488], [4.227, 5.621, 17.479], [7.465, 3.383, 14.812], [3.664, 9.016, 17.023], [8.19, 4.005, 19.141], [3.656, 9.58, 15.292], [2.346, 5.475, 18.165], [8.362, 2.147, 17.52], [1.201, 0.792, 12.98], [2.854, 4.412, 14.169], [7.926, 10.414, 18.717], [6.399, 10.484, 14.564], [4.109, 3.927, 16.469], [0.773, 1.799, 14.854], [-0.218, 9.026, 17.757], [5.344, 8.924, 17.909], [4.124, 7.026, 16.423], [2.982, 0.111, 17.721], [3.837, 1.96, 17.438], [1.545, 1.706, 20.126], [9.993, 5.219, 17.141], [1.387, 6.386, 15.075], [9.755, 8.276, 14.949], [3.165, 2.706, 19.258], [9.705, 3.627, 17.876], [9.046, 7.722, 13.41], [5.018, 2.797, 14.213], [7.302, 1.561, 15.498], [9.821, 0.554, 12.055], [0.35, 7.287, 16.666], [5.891, 1.691, 17.223], [1.804, 5.252, 11.931], [4.952, 9.769, 13.744], [6.09, 5.322, 17.681], [1.08, 5.172, 13.705]]}, "run_times": ["melt and quench of 2 cells with the learned potential PET-MAD, 64 runs (180 atoms): 2,372 to 5,645 s each on 4 vCPUs (AMD EPYC, Intel Xeon).", "r²SCAN relaxation, 128 runs (180 atoms): 135 to 1,018 s each on 16 vCPUs (AMD EPYC, Intel Xeon).", "HSE06 single point, 4 runs (180 atoms): 771 to 895 s each on 16 vCPUs (AMD EPYC)."]}